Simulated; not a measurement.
{"property": "capture of carriers at a defect's level", "host": "β-Ga₂O₃", "formula": "Ga2O3", "space_group": "C2/m", "defect": "C on a site of O next to Sn on a site of Ga", "symbol": "C_O–Sn_Ga", "level": "(+1/0)", "lies_on": "site 2 of Ga's 2 kinds (6 O at a mean 2.00 Å in the crystal) and site 3 of O's 3 kinds (3 Ga at a mean 1.87 Å in the crystal)", "series": ["Capture at the levels of C_O–Sn_Ga in β-Ga₂O₃", "Capture at the (+1/0) level of C_O in β-Ga₂O₃, alone and with a neighbouring defect", "Capture at the (+1/0) level of Sn_Ga in β-Ga₂O₃, alone and with a neighbouring defect"], "method": "Every value is calculated by DFT, and not measured, in our plane-wave PAW DFT code. Each is under its method's name: the screened hybrid HSE06; DD-r²SCAN, which is r²SCAN with a share of 1/ε∞ = 0.265 of unscreened exact exchange; the middle-range hybrid HISS; or plain r²SCAN, whose gap is too narrow. The cell has 170 sites, on r²SCAN's lattice, with one mean-value k-point and smooth cutoffs centred on 510 eV (HSE06 and HISS) and 540 eV (DD-r²SCAN and r²SCAN). Each charge's start came from a search of many sites, shapes and spins in r²SCAN and HSE06, on an earlier build. HSE06 relaxed those starts. To find two states that a downhill path joins, one charge's structure is then given the other charge and relaxed. Each method relaxed both states at those spins, and followed each along the line through the minima, with closed shells kept unpolarised. Lower electronic states were searched for at both minima's structures, and not at the other points. The points take a looser SCF tolerance than the default, which moved a test's energy by under 0.2 meV. Where the carrier leaves its orbital on the defect, the difference of the two curves is extended as a straight line. Levels have Kumagai and Oba's correction (Phys. Rev. B 89, 195205), and count from that method's own band edges. The ions beyond the cell are added, as a second vibration that a point charge displaces, to the relaxation energies, Huang–Rhys factors, light, barriers and cross-sections. Cross-sections follow Alkauskas, Yan and Van de Walle (Phys. Rev. B 90, 075202), on each method's anharmonic curves. All take HSE06's electron–phonon coupling with the bands within 26 meV of the edge, uncorrected for the cell's charge, and a point charge's Sommerfeld factor at HSE06's harmonic mean mass. That analysis is by our own code. There is no spin–orbit coupling, dispersion term, vibrational entropy or narrowing of the gap by vibrations.", "lab_check": {"result": "This kind missed most of the marks that were set before it was compared with measurements. Only its levels passed. The figures are HSE06's, mostly for Si, Ge and GaN, and no gate oxide or silicon nitride was checked.", "levels": "Passed in HSE06 and DD-r²SCAN, and missed in the other two. 55 of 57 were found, and missed by 0.13 eV on average (10% of the gap), and by up to 0.67. DD-r²SCAN's missed by 0.13, HISS's by 0.18 and r²SCAN's by 0.28. Differences within a host missed by 0.14 eV, which is 90% of their mean size, though those over 0.2 eV had the right sign in 93% of pairs. The only three in oxides (Ga₂O₃ and ZnO) were all about 0.4 eV too shallow (34 to 71% of their depth). HSE06's gaps of GaN and AlN are 8% too narrow, and the other hybrids' 5 to 16% too wide. Oxides' gaps may be further off.", "relaxation_energies": "Missed. 20 were too large by 0.17 eV on average (53% of the measured mean), as an offset and not a factor, and the other hybrids' were larger still. In GaN about 0.07 eV of that comes from how the measured ones are defined. Changes within a host were good to 28%, and those over 0.1 eV had the right sign in 96% of pairs. Ten phonon energies were 37% too low, largely as they leave out the ions beyond the cell.", "light": "Missed. All 16 energies were too low, by 0.45 eV on average (17%; DD-r²SCAN's missed by 12% and HISS's by 11%) and by up to 1.3 in ZnO, though changes over 0.2 eV within a host all had the right sign. Ten widths in GaN were within 11% on average, but their order was unreliable.", "cross_sections": "Missed badly. 30 of 44 got a value. The 16 that release under three times their relaxation energy were off by a median factor of 10, and by up to 10⁵. The other 14 were off by a median factor of about 6,000, and by up to 10¹⁰ or more, nearly all too low, as were all 7 at attractive centres.", "barriers": "Missed. The cross-sections' own had a value for only 11, which missed by 0.02 eV on average, or as much as their size. Of the 16 classical barriers on the curves, 8 were under 0.1 eV, and the rest were 0.12 to 2.3 eV. So a high barrier or a small cross-section here doesn't show that the real capture is slow."}, "known_error": "A random sample, of 69 levels of 25 defects, was repeated in HSE06 in a cell about twice as large, at one k-point. In gaps over 2 eV the levels moved by 0.3% of the gap on average, the relaxation energies by 1.5% of their mean and the barriers by 5% of theirs. In narrower gaps those were 1.3%, 7% and 27%, the last mostly in a few cases. Cross-sections typically moved under twofold, but at worst by over 10⁵ (in Ge). By the later, fuller set of those repeats, about one in nine distances between the minima, and one in seven Huang–Rhys factors, moved by 10% or more. Searching 26 crossings in all coordinates changed their barriers by about 20% of their mean, and lowered 5 by over 0.1 eV. In a small cell, VASP's HSE06 repeated 172 sums of the two relaxation energies to 0.3% of their mean in the wider gaps, and to 0.5% in the narrower. In one more it ended in another electronic state, and was 55% higher. A barrier that rests on an extended curve is rough. Searching 61 defects again, with three times the random moves, found a lower state at 7 of their 183 stable charges (4%).", "definitions": "Q is the mass-weighted distance along the straight line from the higher charge's minimum (x = 0) to the lower's (x = 1). A charge's relaxation energy is its energy at the other's structure above its own minimum. Its phonon energy is from the cell's curvature along Q about that minimum, and its Huang–Rhys factor counts the phonons in its relaxation. A barrier on the curves is the least classical energy at which the two states meet, with the carrier at its band's edge. Tunnelling or a crossing off the line can make a real activation energy far lower, and a repulsive centre's field adds to it. Marcus's is (released − λ)²/4λ, for the mean relaxation energy λ, where the two are within twofold. A capture is inverted if it releases more than the final charge's relaxation energy. Light's energies are vertical ones, between the level and that band's edge. They're given where they lie in the gap and both charges keep the carrier on the defect, and don't show that it glows. A width is at half height, for a Gaussian. It takes one vibration along the line for all those in the cell, and so is narrower than they would give wherever soft and stiff ones both take part. A cross-section is for direct capture by many phonons alone, into one final structure, and is the coefficient over √(3kT/m), with the density-of-states mass. It leaves out capture through excited or hydrogen-like states, other vibrations, Auger capture and light, so a real one can be far larger. The carrier is taken to be in its band, though many oxides trap holes by themselves. A host's atom between the sites, with an empty site beside it, has sometimes just swung aside by about 1 Å, with its bonds whole. A small v is a vacancy.", "notes_with_values_in_HSE06_unless_they_name_another_method": ["In this host HSE06 traps a hole with no defect, about 0.24 eV from its band's edge. So a defect binds one only by as much as its level is deeper than that.", "Some of these results are doubtful; see the notes after them."], "band_gap_eV": {"HSE06": 4.21, "DD-r²SCAN": 5.54, "HISS": 5.39, "r²SCAN": 3.02}, "level_above_valence_band_eV": {"HSE06": 3.24, "DD-r²SCAN": 3.7, "HISS": 3.79, "r²SCAN": 2.15}, "distance_between_the_minima_u½Å": {"HSE06": 4.19, "DD-r²SCAN": 4.16, "HISS": 4.23, "r²SCAN": 4.06}, "longest_move_of_an_atom_Å": {"HSE06": 0.61, "DD-r²SCAN": 0.6, "HISS": 0.6, "r²SCAN": 0.6}, "part_of_each_relaxation_energy_from_ions_beyond_the_cell_eV": 0.3, "states": [{"charge": 1, "net_spin_μB": 0, "structure_in_HSE06": "One C lies 0.64 Å from a 3-fold site of O, with 1 O at 1.54 Å, 2 Ga at 1.95 Å and 1 Sn at 2.09 Å. One Sn lies on a 6-fold site of Ga, with 5 O at 2.04 to 2.20 Å and 1 C at 2.09 Å. Those two atoms are 2.09 Å apart.", "relaxation_energy_eV": {"HSE06": 1.93, "DD-r²SCAN": 1.85, "HISS": 1.97, "r²SCAN": 1.61}, "phonon_energy_meV": {"HSE06": 78, "DD-r²SCAN": 74, "HISS": 78, "r²SCAN": 69}, "Huang_Rhys_factor": {"HSE06": 25.0, "DD-r²SCAN": 25.0, "HISS": 25.0, "r²SCAN": 23.0}}, {"charge": 0, "net_spin_μB": 1, "structure_in_HSE06": "One C lies on a 3-fold site of O, with 2 Ga at 1.87 Å and 1 Sn at 2.01 Å. One Sn lies on a 6-fold site of Ga, with 1 C at 2.01 Å and 5 O at 2.04 to 2.18 Å. Those two atoms are 2.01 Å apart.", "relaxation_is_a_rough_one_from_an_extended_curve_in": "HSE06, DD-r²SCAN, HISS and r²SCAN", "relaxation_energy_eV": {"HSE06": 2.93, "DD-r²SCAN": 3.21, "HISS": 3.58, "r²SCAN": 2.6}, "phonon_energy_meV": {"HSE06": 34, "DD-r²SCAN": 35, "HISS": 36, "r²SCAN": 33}, "Huang_Rhys_factor": {"HSE06": 82.0, "DD-r²SCAN": 86.0, "HISS": 95.0, "r²SCAN": 73.0}}], "electron_capture": {"reaction": "C_O–Sn_Ga(+1) + e⁻ → C_O–Sn_Ga(0)", "centre": "attractive", "energy_released_eV": {"HSE06": 0.97, "DD-r²SCAN": 1.85, "HISS": 1.6, "r²SCAN": 0.87}, "barrier_rests_on_an_extended_curve_in": "HSE06, DD-r²SCAN, HISS and r²SCAN", "barrier_on_the_curves_eV": {"DD-r²SCAN": "0.0 to 0.3, by where the extension begins"}, "Marcus's_barrier_eV": {"HSE06": 0.22, "DD-r²SCAN": 0.05, "HISS": 0.12, "r²SCAN": 0.18}, "absorbed_light_that_frees_the_carrier_eV": {"HSE06": 2.9, "DD-r²SCAN": 3.7, "HISS": 3.57, "r²SCAN": 2.49}, "doubts_on_the_cross_section": "The coupling along the line is very weak, as it is where symmetry forbids it, so other vibrations, or a band just past the edge, may carry the capture. An attractive centre often captures much faster through its hydrogen-like states.", "direct_multiphonon_cross_section_at_300_K_cm²": {"HSE06": 4.3e-24, "HISS": 2.2e-22, "r²SCAN": 7.4e-23}, "its_range_among_the_hybrids_in_decades": 1.7, "in_HSE06": {"coupling_eV_per_u½Å": 0.0018, "coupling_taken_at": "C_O–Sn_Ga(0)", "Sommerfeld_factor_at_300_K": 7.7, "coefficient_at_300_K_cm³_per_s": 9.7e-17, "cross_section_cm²": {"150 K": "under 1e-24", "450 K": 5.5e-22}, "its_activation_energy_near_300_K_eV": 0.35}}, "hole_capture": {"reaction": "C_O–Sn_Ga(0) + h⁺ → C_O–Sn_Ga(+1)", "centre": "neutral", "energy_released_eV": {"HSE06": 3.24, "DD-r²SCAN": 3.7, "HISS": 3.79, "r²SCAN": 2.15}, "barrier_on_the_curves_eV": {"HSE06": "not found, as the level stops moving", "DD-r²SCAN": "not found, as the level stops moving", "HISS": "not found, as the level stops moving", "r²SCAN": "not found, as the level stops moving"}, "Marcus's_barrier_eV": {"HSE06": 0.07, "DD-r²SCAN": 0.13, "HISS": 0.09, "r²SCAN": 0.0}, "emitted_light_eV": {"HSE06": 1.31, "DD-r²SCAN": 1.84, "HISS": 1.82, "r²SCAN": 0.54}, "its_width_at_0_K_eV": {"r²SCAN": 0.41}, "no_cross_section": "The curves give none."}, "agreement_between_methods": {"the_level_lies": {"in the gap's upper half": "HSE06, DD-r²SCAN, HISS and r²SCAN"}, "the_electron's_capture_is": {"not inverted": "HSE06, DD-r²SCAN, HISS and r²SCAN"}, "the_hole's_capture_is": {"inverted": "HSE06, DD-r²SCAN, HISS and r²SCAN"}, "range_of_λ_among_the_hybrids_as_percent_of_its_mean": 13}, "atoms_in_HSE06": {"orbital_that_takes_the_carrier": "By Löwdin's projections at x = 0.5 and one k-point, which can make like atoms differ, it has 62% on C1 (mostly p) and 16% on O1 (mostly p), and 1% on the half of the atoms that is furthest from the defect.", "bonds_and_near_distances_that_change_most_Å_from_+1_to_0": ["O1–C1 1.544 → 2.744", "Ga5–O1 2.245 → 1.960", "Ga4–O1 1.985 → 1.839", "Ga3–O1 1.979 → 1.838", "Ga2–C1 1.947 → 1.870", "Ga1–C1 1.945 → 1.870"], "columns": "atom | place at x = 0, in Å from the defect's middle | move to x = 1, in Å | moments at x = 0 and 1, in μB | Bader charges likewise", "nearest_atoms": ["C1 | -1.03 0.00 0.15 | 0.07 0.00 -0.61 | 0.00 0.65 | -0.80 -1.30", "Sn1 | 1.03 0.00 -0.15 | 0.00 0.00 -0.01 | 0.00 0.06 | 2.37 2.37", "O1 | -1.29 0.00 1.67 | -0.17 0.00 0.57 | 0.00 0.05 | -1.20 -1.33", "Ga1 | -1.89 1.54 -0.68 | -0.03 0.04 -0.09 | 0.00 0.05 | 1.80 1.80", "Ga2 | -1.89 -1.53 -0.69 | -0.03 -0.04 -0.08 | 0.00 0.05 | 1.80 1.80", "O2 | 1.41 1.61 -1.34 | 0.07 0.03 -0.01 | 0.00 0.01 | -1.33 -1.34", "O3 | 1.41 -1.61 -1.34 | 0.07 -0.03 -0.01 | 0.00 0.01 | -1.33 -1.34", "O4 | 2.96 -0.01 0.53 | -0.01 0.01 0.01 | 0.00 0.00 | -1.34 -1.34", "O5 | 0.95 -1.64 1.32 | -0.05 0.04 0.01 | 0.00 0.00 | -1.35 -1.35", "O6 | 0.95 1.63 1.32 | -0.05 -0.03 0.00 | 0.00 0.00 | -1.35 -1.35", "Ga3 | -0.45 -1.58 2.51 | -0.05 0.05 0.05 | 0.00 0.01 | 1.97 1.98", "Ga4 | -0.45 1.58 2.52 | -0.05 -0.05 0.04 | 0.00 0.01 | 1.97 1.98", "Ga5 | -3.52 0.00 1.88 | 0.13 0.00 0.05 | 0.00 0.01 | 2.03 2.05"]}, "curves_in_HSE06": {"columns": "x | Q in u½Å | the cell's energy in eV above its own minimum, of C_O–Sn_Ga(+1) | of C_O–Sn_Ga(0). Brackets mark a point that the curve leaves out, as one charge's electrons are changing their state there or before it, and a dash one that wasn't obtained.", "points": ["-0.33 | -1.38 | 2.684 | (4.013)", "-0.27 | -1.12 | 1.457 | (2.790)", "-0.19 | -0.81 | 0.615 | (1.950)", "-0.16 | -0.67 | 0.386 | (1.722)", "0.00 | 0.00 | 0.000 | (1.332)", "0.17 | 0.70 | 0.188 | (1.479)", "0.33 | 1.40 | 0.528 | 1.248", "0.50 | 2.09 | 0.862 | 0.678", "0.67 | 2.79 | 1.151 | 0.286", "0.83 | 3.49 | 1.403 | 0.068", "1.00 | 4.19 | 1.637 | 0.000", "1.24 | 5.18 | 1.994 | 0.127", "1.52 | 6.36 | 2.544 | 0.592", "1.80 | 7.55 | 3.326 | 1.408", "2.09 | 8.74 | 4.418 | 2.621"]}, "host_crystal": {"primitive_cell_Å": ["0.0000 3.0398 0.0000", "-1.3888 0.0000 5.6410", "6.1283 -1.5199 0.0022"], "supercell_matrix": [[-2, -2, -1], [-4, 1, 0], [1, -1, -2]], "nearest_image_Å": 12.6, "means_over_directions_in_r²SCAN": {"optical_permittivity": 3.78, "static_permittivity": 11.0, "mean_longitudinal_optical_phonon_meV": 80}, "masses_of_one_band_and_valley_in_HSE06": {"electron": {"density_of_states": 0.27, "harmonic_mean": 0.27}, "hole": {"density_of_states": 3.7, "harmonic_mean": 3.6}}}, "notes_on_the_results": {"notes_with_values_in_HSE06_unless_they_name_another_method": ["C_O–Sn_Ga(0) is never the lowest charge (a negative U), by at least 0.07 eV: +1 and -1 are equal at 3.17 eV from the valence band's edge, though their lowest states and its own aren't all on one kind of site.", "When the lowest C_O–Sn_Ga(+1) was given an electron, a carrier stayed spread over the cell as it relaxed.", "In HSE06, DD-r²SCAN, HISS and r²SCAN the level stops moving along the line before it reaches the valence band. An excited state, which an extended curve may follow, or other motions could still take it there, so this doesn't show that holes are captured slowly.", "In HSE06 and HISS an atom moves by over 0.6 Å, so one straight vibration describes the change only roughly."]}, "run_times": ["HSE06 relaxation and search for lower electronic states in our DFT code, 4 runs (170 atoms): 22 to 32 s each on one H100.", "HSE06 in our DFT code: both charges' relaxations, the points of both curves, and the searches for lower electronic states (170 atoms): 204 s on one H100.", "HSE06 relaxation of the perfect supercell, and band edges in the primitive cell, in our DFT code (170 atoms): 19 s on one H200.", "HSE06 electron–phonon couplings with the band edges in our DFT code (170 atoms): 110 s on one H100.", "DD-r²SCAN in our DFT code: both charges' relaxations, the points of both curves, and the searches for lower electronic states (170 atoms): 267 s on one H100.", "DD-r²SCAN relaxation of the perfect supercell, and band edges in the primitive cell, in our DFT code (170 atoms): 17 s on one H200.", "HISS in our DFT code: both charges' relaxations, the points of both curves, and the searches for lower electronic states (170 atoms): 287 s on one H100.", "HISS relaxation of the perfect supercell, and band edges in the primitive cell, in our DFT code (170 atoms): 51 s on one H200.", "r²SCAN in our DFT code: both charges' relaxations, the points of both curves, and the searches for lower electronic states (170 atoms): 1,125 s on 32 vCPUs (AMD EPYC 9755).", "r²SCAN relaxation of the perfect supercell, and band edges in the primitive cell, in our DFT code (170 atoms): 20 s on 32 vCPUs (AMD EPYC)."]}